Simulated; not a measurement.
{"formula": "TiPd12Ag3", "space_group": "P4/mmm", "property": "magnetic ground state among collinear orders", "method": {"name": "r²SCAN", "program": "dft", "known_error": "On metals with no moment on V to Ni or in an f shell in our tests, it told rightly whether a magnet has a net moment or is an antiferromagnet in 4 of 7, gave moments to 7 of 18 that have no magnetic order, and made weak magnets' moments several times too large. Its competing phases and elements may have used any of our builds. Put on one zero, their energies agreed within 0.13 meV per atom in nine of ten, but about one magnetic run in fifty ended in another state."}, "notes": ["The moments are spins alone, and a site's is that within a sphere whose radius is about 0.4 of its atom's shortest bond.", "A label such as Pd2 counts that element's sites, in the structure's order.", "This is the lowest state found from 11 collinear starts."], "caution": "Some of these results are doubtful; see the notes after them.", "values": {"magnetic_order": "ferromagnetic", "kind_of_order_is_decided_in_this_method": false, "net_moment_μB_per_formula_unit": 0.61, "magnetisation_T": 0.029, "site_moments_μB": {"Pd2": 0.13, "Pd3": 0.04, "Pd5": 0.09}, "spin_polarisation_at_fermi_level_percent": -7}, "structure": {"cell": {"a": 3.941, "c": 15.743}, "sites": [["Ti", "1a", 0, 0, 0], ["Pd", "1c", 0.5, 0.5, 0], ["Pd", "1d", 0.5, 0.5, 0.5], ["Pd", "2h", 0.5, 0.5, 0.2467], ["Pd", "4i", 0, 0.5, 0.1186], ["Pd", "4i", 0, 0.5, 0.3742], ["Ag", "1b", 0, 0, 0.5], ["Ag", "2g", 0, 0, 0.2478]], "relaxed_in": "r²SCAN", "starting_structure": "a calculated one from the Alexandria database"}, "ground_state": {"method": "r²SCAN", "program": "dft", "energy_above_hull_meV_per_atom": 30}, "notes_on_the_results": {"notes": ["Its moments are too faint for the states to be ranked, so the kind of order isn't decided.", "The polarisation is averaged over about 0.1 eV, and is negative since it favours the minority spin.", "DFT often gives a metal weak moments that the real one lacks, so this one's may not be real."]}}